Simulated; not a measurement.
{"material": "amorphous SiO₂/largely crystalline HfO₂ with an oxide layer of Ac, at 3.6×10¹⁴ cations/cm²", "family": "thinner and thicker dipole layers between amorphous silica and largely crystalline hafnia", "design": {"dopant": "Ac", "codopant": null, "share": 50, "cations": 4}, "added_cations_1e14_per_cm2": {"Ac": 3.63}, "method": "Learned potentials made this structure. NEP89 quenched the two films, and PET-MAD relaxed them, and then, with every mass set to 25 u, melted the middle of the stack at 5000 K, held it at 3200 K for 4.5 ps, cooled it to 1400 K in 9 ps and then to 100 K, and relaxed it. r²SCAN at 500 eV (PAW, Γ point, dipole correction) then relaxed it for up to 12 steps, towards 0.12 eV/Å. Atoms tagged 0 stayed where the potentials put them, and those tagged 2 moved as one body. The undoped stacks' and crystalline oxides' values were calculated beforehand in the DFT code, with the same PAW files. A threshold shift is the vacuum step of a blank, which is the same stack with a layer of HfO₂, less this stack's. The blank's layer has as many cations as this one. What HSE06 adds to the blank is taken from a blank with eight. No cell was tested for whether bonds still join the silica to the hafnia.", "check_against_measurements": "At this dose the method failed its check. With La, Al and Y, mean shifts from the blank were 0.165 V off, where predicting no shift gives 0.166, though the three came out in the measured order. From the stack with no layer, which wasn't the check's zero, they were 0.05 V off. The measured values were interpolated or scaled from other doses, and the other elements and quantities are unchecked at this one. No measured shift was compared for Ac.", "limits": "There is no silicon channel, gate metal or fixed charge, and the layer was put at the interface by hand. The potentials have no explicit long-range electrostatics. PET-MAD's energies favour large dipoles more than r²SCAN's do, so it probably exaggerates differences between layers. The slab's free faces can set its gap. The melt's height is fixed by an assumed volume for each oxide, which the added thickness mostly repeats.", "note": "This is one small glass. Its step scatters from glass to glass by 0.6 to 1.2 V, depending on the layer, so only the mean of many is a prediction. A state's shares are as the DFT code divides it among the atoms, and another division would give other shares.", "zero_of_the_shifts": "The blank only adds HfO₂ to HfO₂, which should shift nothing, yet its vacuum step lies 0.21 ± 0.05 V from that of the stack with no layer, for an unknown cause. So the zero of these shifts is unsure by about that much, and those from the blank were mostly more negative than the measured ones.", "threshold_shift_of_all_cells_V": {"mean": -0.321, "standard_error": 0.074, "cells": 128, "mean_from_the_stack_with_no_layer": -0.108}, "r2SCAN": {"vacuum_step_hafnia_less_silica_eV": -2.052, "slab_gap_eV": 4.058, "highest_filled_state_shares": {"O": 0.95, "Si": 0.03, "Hf": 0.01, "Ac": 0.01}, "lowest_empty_state_shares": {"O": 0.56, "Si": 0.01, "Hf": 0.4, "Ac": 0.03}, "threshold_shift_V": 0.992, "largest_force_left_eV_per_angstrom": 0.092, "dopants": {"Ac": {"effective_coordination_number": 5.28, "oxygen_bond_angstrom": 2.517, "share_of_its_oxygens_on_Si": 0.43, "share_of_its_oxygens_on_Hf": 0.74}}, "Si_O_Si_bridges": 44, "oxygens_on_one_Si": 9, "O_O_bonds": 0}, "structure_from_the_learned_potentials": {"cell_angstrom": [10.5, 10.5, 28.0], "elements": "O O Si O O O O Si Si O O Si O O O Si O O Si Si Si O O Si O O O Si O O Si Si O O O O O Si Si O O O Si Si O O Si O O Si O O O O O O O O O Si O Si Si O O O O Si Si O O Si Hf O O O Hf Hf O O O Hf O Hf O Hf Hf O O Hf Hf O O O O Hf O O O O Hf Hf O Hf Hf O O O O O O O O O Hf Hf Hf Hf O O O O O Hf O O Hf O O O O Hf O O O Hf Hf O O O Hf O O O O O O Ac Ac O O Ac Ac O", "tags": "1000101110101100011011011111001100111011010100010001010111100101000010001122121211112122222221222112121221121122111212221221111111121222112212211111111111", "positions_angstrom": [[9.418, 3.297, 12.409], [0.514, 7.755, 7.926], [7.578, 5.099, 5.965], [5.448, 2.96, 7.319], [1.109, 9.67, 12.223], [6.96, 9.418, 5.747], [9.706, 8.008, 12.15], [0.487, 3.194, 12.406], [3.058, 0.276, 9.444], [1.35, 4.02, 5.38], [3.328, 0.492, 12.656], [0.034, 3.964, 6.365], [1.925, 0.888, 10.428], [4.162, 8.548, 12.798], [3.249, 5.728, 5.61], [6.077, 6.374, 8.218], [7.47, 6.648, 5.391], [9.891, 6.454, 9.712], [1.825, 0.581, 12.001], [3.808, 7.034, 6.375], [4.594, 4.157, 11.189], [6.128, 4.665, 11.4], [5.039, 7.69, 5.546], [8.354, 10.298, 14.261], [0.738, 6.048, 11.866], [9.398, 5.792, 14.164], [7.545, 1.912, 10.099], [6.729, 6.302, 11.44], [6.71, 7.757, 7.651], [0.316, 5.029, 7.556], [7.887, 0.659, 9.178], [4.354, 9.912, 11.973], [4.504, 6.445, 7.749], [2.979, 3.756, 7.452], [8.019, 1.29, 14.785], [4.023, 9.863, 10.391], [8.317, 5.874, 11.588], [4.164, 3.02, 8.276], [9.726, 6.603, 11.312], [9.901, 9.713, 14.37], [4.05, 3.232, 5.128], [1.877, 5.879, 9.459], [5.555, 2.891, 5.712], [0.163, 8.828, 13.191], [9.461, 0.794, 8.559], [3.743, 1.508, 8.684], [9.966, 0.881, 7.029], [7.847, 9.819, 10.122], [0.534, 10.145, 6.716], [2.902, 4.169, 5.86], [2.411, 9.718, 8.456], [6.21, 6.457, 9.835], [6.595, 4.036, 5.2], [4.534, 2.949, 12.239], [0.008, 2.388, 6.752], [8.224, 10.316, 12.621], [6.854, 7.985, 11.719], [1.232, 3.704, 11.004], [3.375, 5.244, 11.521], [0.559, 6.25, 8.567], [9.084, 4.483, 5.799], [7.23, 9.514, 11.568], [1.488, 8.949, 7.37], [4.431, 3.819, 9.631], [8.576, 0.774, 6.219], [6.12, 1.372, 5.537], [6.996, 5.216, 7.5], [7.029, 0.372, 6.473], [1.855, 5.196, 10.922], [2.605, 8.134, 6.484], [6.599, 0.377, 8.098], [6.583, 7.89, 6.027], [0.818, 5.88, 14.224], [3.118, 1.866, 19.166], [6.553, 5.404, 22.864], [1.634, 0.156, 21.058], [4.499, 3.689, 18.718], [2.745, 8.902, 21.34], [0.754, 5.96, 16.163], [9.411, 3.654, 20.86], [0.119, 5.656, 18.809], [1.895, 1.852, 17.328], [1.118, 7.917, 14.132], [9.347, 3.803, 18.736], [4.111, 1.906, 22.828], [1.72, 5.212, 17.691], [0.158, 0.152, 22.445], [4.164, 0.156, 20.864], [9.359, 1.905, 22.82], [2.748, 1.905, 21.349], [7.995, 5.403, 21.336], [9.358, 5.408, 22.816], [6.554, 8.898, 22.865], [5.375, 5.434, 18.308], [1.302, 1.904, 22.872], [5.409, 0.15, 22.449], [4.161, 3.652, 20.865], [0.33, 0.604, 17.597], [5.899, 10.428, 12.003], [6.88, 3.651, 21.057], [4.616, 7.102, 14.048], [5.408, 7.15, 22.443], [7.728, 0.097, 17.239], [5.409, 3.651, 22.45], [7.997, 1.902, 21.342], [2.862, 7.01, 17.349], [5.582, 2.05, 18.003], [1.631, 3.653, 21.059], [8.153, 7.2, 17.002], [2.05, 1.934, 15.445], [9.408, 7.152, 20.853], [6.881, 0.152, 21.055], [3.024, 5.348, 19.294], [10.406, 8.656, 18.242], [7.109, 2.083, 16.56], [0.156, 3.653, 22.448], [6.906, 8.703, 16.79], [2.745, 5.405, 21.342], [1.3, 5.406, 22.866], [9.412, 0.157, 20.858], [8.285, 3.604, 16.974], [4.159, 7.151, 20.858], [6.554, 1.9, 22.869], [4.236, 0.036, 18.746], [8.544, 1.923, 19.15], [0.651, 3.384, 17.912], [9.242, 0.017, 18.665], [3.073, 8.954, 19.252], [3.188, 5.821, 14.433], [3.156, 0.13, 17.129], [6.092, 3.212, 15.279], [0.156, 7.153, 22.44], [5.59, 7.435, 15.756], [1.628, 7.154, 21.048], [4.111, 8.901, 22.815], [7.995, 8.902, 21.334], [9.214, 7.126, 18.77], [5.395, 8.868, 18.165], [6.879, 7.152, 21.047], [1.303, 8.9, 22.865], [4.268, 7.093, 18.712], [9.36, 8.904, 22.81], [4.109, 5.406, 22.82], [0.951, 1.679, 12.72], [8.139, 5.366, 19.238], [7.334, 9.235, 14.9], [6.099, 6.184, 13.176], [1.495, 8.887, 16.593], [7.51, 5.47, 15.339], [1.279, 4.023, 13.578], [8.076, 8.858, 19.225], [3.586, 3.314, 14.47], [7.266, 2.496, 12.266], [3.187, 3.738, 17.177]]}, "structure_after_r2SCAN": {"cell_angstrom": [10.5, 10.5, 28.0], "elements": "O O Si O O O O Si Si O O Si O O O Si O O Si Si Si O O Si O O O Si O O Si Si O O O O O Si Si O O O Si Si O O Si O O Si O O O O O O O O O Si O Si Si O O O O Si Si O O Si Hf O O O Hf Hf O O O Hf O Hf O Hf Hf O O Hf Hf O O O O Hf O O O O Hf Hf O Hf Hf O O O O O O O O O Hf Hf Hf Hf O O O O O Hf O O Hf O O O O Hf O O O Hf Hf O O O Hf O O O O O O Ac Ac O O Ac Ac O", "tags": "1000101110101100011011011111001100111011010100010001010111100101000010001122121211112122222221222112121221121122111212221221111111121222112212211111111111", "positions_angstrom": [[9.419, 3.355, 12.587], [0.514, 7.755, 7.926], [7.578, 5.099, 5.965], [5.448, 2.96, 7.319], [1.109, 9.701, 12.094], [6.96, 9.418, 5.747], [9.761, 7.998, 12.114], [0.485, 3.212, 12.492], [3.06, 0.278, 9.446], [1.35, 4.02, 5.38], [3.329, 0.498, 12.657], [0.034, 3.964, 6.365], [1.958, 0.961, 10.415], [4.218, 8.581, 12.876], [3.249, 5.728, 5.61], [6.077, 6.374, 8.218], [7.47, 6.648, 5.391], [9.913, 6.433, 9.724], [1.835, 0.62, 11.976], [3.808, 7.034, 6.375], [4.637, 4.129, 11.157], [6.158, 4.648, 11.386], [5.039, 7.69, 5.546], [8.439, 10.21, 14.193], [0.8, 6.05, 11.861], [9.598, 5.962, 14.126], [7.564, 1.881, 10.107], [6.763, 6.273, 11.422], [6.71, 7.757, 7.651], [0.316, 5.029, 7.556], [7.893, 0.641, 9.175], [4.363, 9.914, 11.985], [4.504, 6.445, 7.749], [2.979, 3.756, 7.452], [8.131, 1.199, 14.728], [3.996, 9.844, 10.409], [8.35, 5.86, 11.597], [4.164, 3.02, 8.276], [9.766, 6.572, 11.33], [9.987, 9.658, 14.302], [4.05, 3.232, 5.128], [1.883, 5.847, 9.447], [5.555, 2.891, 5.712], [0.259, 8.814, 13.108], [9.461, 0.794, 8.559], [3.743, 1.508, 8.684], [9.966, 0.881, 7.029], [7.845, 9.769, 10.07], [0.534, 10.145, 6.716], [2.902, 4.169, 5.86], [2.411, 9.718, 8.456], [6.224, 6.441, 9.827], [6.595, 4.036, 5.2], [4.606, 2.875, 12.151], [0.008, 2.388, 6.752], [8.257, 10.26, 12.565], [6.866, 7.959, 11.696], [1.193, 3.699, 11.057], [3.39, 5.175, 11.517], [0.559, 6.25, 8.567], [9.084, 4.483, 5.799], [7.238, 9.486, 11.522], [1.488, 8.949, 7.37], [4.451, 3.853, 9.596], [8.576, 0.774, 6.219], [6.12, 1.372, 5.537], [6.996, 5.216, 7.5], [7.029, 0.372, 6.473], [1.871, 5.163, 10.911], [2.605, 8.134, 6.484], [6.599, 0.377, 8.098], [6.583, 7.89, 6.027], [1.006, 5.934, 14.203], [3.282, 1.766, 19.101], [6.751, 5.28, 22.782], [1.832, 0.032, 20.976], [4.64, 3.575, 18.621], [2.943, 8.779, 21.258], [0.93, 6.111, 16.153], [9.609, 3.53, 20.778], [0.306, 5.536, 18.748], [2.057, 1.767, 17.245], [1.308, 7.96, 14.005], [9.524, 3.689, 18.631], [4.308, 1.782, 22.747], [1.891, 5.158, 17.589], [0.356, 0.028, 22.364], [4.362, 0.032, 20.782], [9.557, 1.781, 22.738], [2.946, 1.782, 21.267], [8.193, 5.279, 21.255], [9.556, 5.284, 22.734], [6.752, 8.775, 22.783], [5.548, 5.301, 18.266], [1.5, 1.78, 22.79], [5.607, 0.026, 22.367], [4.359, 3.529, 20.783], [0.512, 0.511, 17.55], [5.916, 10.412, 11.977], [7.078, 3.527, 20.976], [4.72, 7.103, 14.076], [5.606, 7.027, 22.361], [7.92, -0.003, 17.169], [5.607, 3.528, 22.368], [8.194, 1.779, 21.26], [3.099, 6.91, 17.266], [5.737, 1.943, 17.918], [1.829, 3.53, 20.977], [8.324, 7.076, 16.934], [2.206, 1.757, 15.374], [9.606, 7.028, 20.771], [7.079, 0.028, 20.973], [3.176, 5.234, 19.208], [10.566, 8.564, 18.176], [7.266, 2.001, 16.468], [0.354, 3.53, 22.366], [7.095, 8.591, 16.749], [2.943, 5.281, 21.261], [1.498, 5.282, 22.784], [9.61, 0.033, 20.776], [8.442, 3.514, 16.89], [4.357, 7.027, 20.777], [6.751, 1.776, 22.787], [4.411, -0.078, 18.659], [8.733, 1.815, 19.091], [0.793, 3.329, 17.714], [9.42, -0.101, 18.578], [3.262, 8.834, 19.184], [3.304, 5.809, 14.403], [3.339, 0.035, 17.063], [6.235, 3.097, 15.175], [0.354, 7.029, 22.358], [5.76, 7.318, 15.766], [1.826, 7.03, 20.966], [4.309, 8.777, 22.733], [8.193, 8.778, 21.253], [9.408, 7.012, 18.674], [5.584, 8.774, 18.115], [7.077, 7.029, 20.965], [1.5, 8.776, 22.783], [4.476, 6.988, 18.619], [9.558, 8.78, 22.728], [4.307, 5.282, 22.738], [0.95, 1.684, 12.736], [8.332, 5.248, 19.166], [7.429, 9.15, 14.855], [6.145, 6.17, 13.154], [1.659, 8.812, 16.491], [7.688, 5.39, 15.193], [1.333, 4.013, 13.648], [8.248, 8.727, 19.152], [3.674, 3.239, 14.388], [7.278, 2.417, 12.304], [3.339, 3.645, 17.072]]}, "run_times": ["melt and quench of 2 cells with the learned potential PET-MAD, 64 runs (154 atoms): 1,925 to 4,629 s each on 4 vCPUs (AMD EPYC, Intel Xeon).", "r²SCAN relaxation, 128 runs (154 atoms): 229 to 1,231 s each on 16 vCPUs (AMD EPYC, Intel Xeon).", "HSE06 single point, 4 runs (154 atoms): 626 to 1,275 s each on 16 vCPUs (AMD EPYC)."]}